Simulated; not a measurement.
{"step": "Ru(Me-amd)2(CO)2* → Ru(Me-amd)2(CO)* + CO*", "covered_by": "CH3*, 10 in the cell, or 5.9 a nm²", "abbreviations": {"Me-amd": "N,N'-dimethylacetamidinate, C4H9N2"}, "face": "Ru(10-15)", "about": "Part of a network of reactions for the thermal atomic layer deposition of Ru on itself. The slab was cut from the crystal at rev-vdW-DF2's lattice (a = 2.711, c = 4.276 Å), and is 7.2 Å thick, with its lowest 50% of atoms held. It has narrow (0001) terraces, between steps of both close-packed sorts. In rev-vdW-DF2's tests of this slab with Cl, CO and an adatom, a finer k-mesh than the energies' moved an energy of adsorption by up to 0.01 eV (0.6%), a wider cell (where the site was the same) by 0.01 eV (0.6%), and more held layers by 0.13 eV (7.0%), where the percentages are of those energies' mean size.", "method": "Plane-wave PAW DFT in our DFT code. rev-vdW-DF2 made the structures and vibrations, from starts that learned potentials proposed, and r²SCAN+rVV10, optB88-vdW and RPBE are single points on those structures. optB88-vdW is close kin to rev-vdW-DF2, so their agreement shows little. RPBE has no dispersion, so it binds large fragments too weakly, to the slab and to each other. A star marks what is adsorbed. Energies are electronic, with no zero-point energy unless they say so. PET-MAD ran with D3 dispersion. The slab is Ru100, with its lowest 50 atoms held, in a cell of 1.69 nm² by 25 Å, with a dipole correction. Its k-mesh is 2×2 shifted for structures and 2×2 shifted for energies, which are extrapolated from a Gaussian smearing of 0.2 eV. Each energy had a search for lower electronic states. rev-vdW-DF2's also tested for a magnet, and the other methods have spin only where it found one. In a bond or a structure the slab's atoms are marked (s) and the layer's (l), and z is from the slab's highest atom under the layer alone. Atoms count as bonded within 1.22 times the sum of their covalent radii plus 0.1 Å, and hollows of different stacking aren't told apart. Wavenumbers are with the slab held still, so by the reduced mass the stretch of a bond to one of its atoms is too low, by up to about half where that atom is much the lighter. The layer is held still too, so the stretch of a heavy atom's bond to one of its light atoms can be several times too low. The layer's copies are spectators, and whatever the equation names is added to them. Every structure has that same count, which stay whole on the slab but are arranged anew, and its energy is taken against the layer alone, as its own search arranged it, which needn't be the lowest way. What is added can squeeze the spectators into the rest of a small cell, which can cost more than on a wide face at this coverage. Only a metal atom that is added, bare or in a complex, may bond to spectators, and not if one of its ligands is their like. Any other bond to one counts as another species, and so as another step. Whether such a layer would form, or last at a process's temperature, isn't tested here. Each reactant and product is at its lowest found, in a cell of its own with the whole layer. But Ru(Me-amd)2(CO)2* was sought by landing the free molecule, so a lower form may lie behind a barrier. A path may pass through such a form, and the values still count from the given one.", "the_layer_alone_in_rev-vdW-DF2": {"copies_by_their_bonds": {"C to 2 Ru": 4, "C to 3 Ru": 4, "C to 2 Ru; H to 1 Ru": 1, "C to 1 Ru": 1}}, "search": "The learned potential PET-MAD began 18 scans and 40 guesses with the bonds half made, tried tops in 112 further arrangements of the spectators, and refined the lowest. DFT tried 3 of its lowest paths, and a lower one may exist. Moves between sites, of the spectators too, are taken to be faster than the step.", "known_errors": ["Against 15 barriers of small molecules on Ru, Rh, Ir and NiAl, derived from measurements (three are those of functionals that match molecular beams, one of them RPBE), the mean absolute error was 0.41 eV (46% of the mean size) in rev-vdW-DF2, 0.50 (55%) in r²SCAN+rVV10, 0.35 (39%) in optB88-vdW and 0.16 (18%) in RPBE. On average rev-vdW-DF2 put the 7 from the gas 0.56 eV (77%) too low, the 5 splittings on the surface 0.29 eV (31%) too low and the 3 recombinations 0.28 eV (22%) too high. In rev-vdW-DF2, 29 differences between them of over 0.2 eV (0.87 on average) were 58% off, and 86% had the right sign. So rev-vdW-DF2 missed our pass mark (0.2 eV and 25%, with differences under 50% off and 85% right in sign). RPBE met it. Trends between faces are barely tested. No measured case had a halogen, a precursor or a large ligand, or was on Mo or a silicide.", "In all 26 whole reactions that were checked against tabulated enthalpies (of metal halides, carbonyls and RuO₄), all four methods put the way from the gaseous precursor to the film too far uphill, by a mean 1.6 to 1.9 eV a molecule (47% to 57% of the mean size). Their spread doesn't show this error, and how it's shared among the steps is unknown.", "That check is of clean faces. Among spectators only two values were checked, water's binding among O on Ru and CO's barrier to burning among O on Rh (with 0.44 of a layer, against the measured 0.5), and the mean absolute error was 0.18 eV (20% of the mean size) in rev-vdW-DF2, 0.33 (37%) in r²SCAN+rVV10, 0.18 (21%) in optB88-vdW and 0.27 (30%) in RPBE. These are too few for a pass.", "A lower arrangement may exist. A fragment that is no step's reactant has seldom had such a start.", "Of 161 random states and tops on covered faces, a search twice as long from another seed found one lower by over 0.1 eV for 29 (18%), by 1.12 eV at most, and only a higher one for 25. It found one for 1 of the 2 that had none.", "In 14 random cases with no spin in the narrower cells, VASP's r²SCAN+rVV10 gave the saddles' heights over their two ends within 0.008 eV of this program's on average (1.0% of their mean size), and 0.04 eV at worst."], "outcome": "The top is a saddle that was converged on DFT's forces, with a negative curvature along its mode. DFT relaxations from its two sides gave the structures before and after it. Those could stop at 0.05 eV/Å, so either may be a shelf and no true minimum.", "top_above_the_reactants_eV": {"covered": {"rev-vdW-DF2": 0.42, "r²SCAN+rVV10": 0.54, "optB88-vdW": 0.46, "RPBE": 0.46, "range": "0.12 eV, 26% of their mean size (0.12 eV without RPBE)"}, "clean": {"rev-vdW-DF2": 0.45, "r²SCAN+rVV10": 0.54, "optB88-vdW": 0.48, "RPBE": 0.49}}, "top_above_the_free_molecule_eV": {"covered": {"rev-vdW-DF2": -1.59, "r²SCAN+rVV10": -2.12, "optB88-vdW": -1.64, "RPBE": 3.82, "range": "5.94 eV, 259% of their mean size (0.53 eV without RPBE)", "signs": "differ, but only by RPBE's"}, "clean": {"rev-vdW-DF2": -5.22, "r²SCAN+rVV10": -5.89, "optB88-vdW": -5.06, "RPBE": -1.39}}, "rise_of_the_top_from_the_clean_face_eV": {"rev-vdW-DF2": 3.63, "r²SCAN+rVV10": 3.78, "optB88-vdW": 3.43, "RPBE": 5.21, "range": "1.78 eV, 44% of their mean size (0.35 eV without RPBE)", "signs": "agree"}, "entrance": "PET-MAD pressed the molecule through the layer onto the slab and lifted it off in several ways, and DFT relaxed only the highest point of the lowest one or two, with the height of its centre held and springs that keep its bonds from stretching far, which can raise it. A point whose layer then moved by over 0.8 Å is passed over, so the easiest way in may be lower. It lay 3.9 Å from the slab, and at -0.22 eV against the free molecule in rev-vdW-DF2. So no clear barrier over the gas was seen, but the potential may hide one further in. The layer moved by up to 0.8 Å in that relaxation, so a point further in may lie higher.", "rates": {"about": "By transition-state theory, at kT/h over the highest in free energy of the top and the two sides, with no tunnelling, diffusion or count of equivalent paths. Where two fragments meet, a constant is per site, and is to be multiplied by both coverages. The adsorbate's atoms vibrate harmonically on a rigid slab, with imaginary modes and those under 50 cm⁻¹ raised to that, which understates the entropy of what is loosely bound. They leave out the layer's own vibrations and the entropy of its arrangements. The products apart have no energy here, so no rise to them is counted.", "°C": [200, 300, 400], "forward": {"rev-vdW-DF2_zero_point_change_to_the_top_eV": -0.03, "rev-vdW-DF2_prefactor_over_the_top_at_300_°C_per_s": "4.4e+12", "log10_rate_constant_per_s": {"rev-vdW-DF2": [8.4, 9.2, 9.8], "r²SCAN+rVV10": [7.2, 8.2, 8.9], "optB88-vdW": [8.1, 8.9, 9.5], "RPBE": [8.1, 8.9, 9.5], "range": [1.2, 1.0, 0.9], "range_without_RPBE": [1.2, 1.0, 0.9]}}, "from_the_gas": {"about": "Of an ideal gas that is trapped at every collision, and then either leaves or takes this step, on 15 sites a nm². It assumes a free way to where the path begins, which may be a ready hole in the layer, so the real chance may be orders of magnitude lower.", "collisions_per_site_and_s_at_10_Pa": [4500.0, 4100.0, 3700.0], "log10_chance_per_collision_if_the_way_in_is_free": {"rev-vdW-DF2": [0.0, -0.9, -2.8], "r²SCAN+rVV10": [0.0, 0.0, 0.0], "optB88-vdW": [0.0, -0.5, -2.5], "RPBE": [-55.6, -48.4, -43.3], "range": [55.6, 48.4, 43.3], "range_without_RPBE": [0.0, 0.9, 2.8]}}}, "in_rev-vdW-DF2": {"apart": {"Ru(Me-amd)2(CO)2*": "Ru to 2 Ru; N to 1 Ru (×3); C to 1 Ru (×3); N to 2 Ru; O to 1 Ru"}, "along_the_path": {"before": {"eV_against_the_top_on_the_structures_mesh": -0.41, "parting_Ru1–C32_Å": 2.04, "bonded": "Ru to 2 Ru; N to 1 Ru (×3); C to 1 Ru (×2); N to 2 Ru; C to 3 Ru; O to 1 Ru"}, "top": {"eV_against_the_top_on_the_structures_mesh": 0.0, "parting_Ru1–C32_Å": 2.98, "bonded": "Ru to 5 Ru; N to 1 Ru (×3); C to 1 Ru (×2); N to 2 Ru; C to 3 Ru"}, "after": {"eV_against_the_top_on_the_structures_mesh": -0.03, "parting_Ru1–C32_Å": 3.11, "bonded": "Ru to 5 Ru; N to 1 Ru (×3); C to 1 Ru (×2); N to 2 Ru; C to 3 Ru"}}, "at_the_top": {"bonds_to_the_slab_Å": {"Ru1–Ru(s)": [2.73, 2.86, 2.88, 2.97, 3.1], "N6–Ru(s)": [2.06], "C7–Ru(s)": [2.18], "N12–Ru(s)": [2.09], "N21–Ru(s)": [2.11], "C22–Ru(s)": [2.2], "N27–Ru(s)": [2.03, 2.26], "C32–Ru(s)": [2.05, 2.07, 2.12]}, "own_bonds_Å": {"Ru1–N6": 2.09, "C2–N6": 1.46, "N6–C7": 1.41, "C7–C8": 1.5, "Ru1–N12": 2.15, "C7–N12": 1.46, "N12–C13": 1.47, "Ru1–N21": 2.16, "C17–N21": 1.46, "N21–C22": 1.45, "C22–C23": 1.51, "C22–N27": 1.38, "N27–C28": 1.47, "C32–O33": 1.22, "Ru1–C34": 1.85, "C34–O35": 1.17}, "bader_charge_e": -1.2, "bader_charges_e": {"Ru1": 0.76, "C2": 0.33, "N6": -1.01, "C7": 0.54, "C8": 0.02, "N12": -0.96, "C13": 0.32, "C17": 0.28, "N21": -0.94, "C22": 0.61, "C23": 0.02, "N27": -1.02, "C28": 0.32, "C32": 0.49, "O33": -1.09, "C34": 0.9, "O35": -1.14}, "work_function_eV": {"the_layer_alone": 3.98, "with_it": 3.85}, "wavenumbers_cm-1": "75 99 105 118 125 130 146 157 161 168 188 199 204 216 228 240 251 263 270 274 278 286 299 302 313 322 341 343 360 370 393 397 417 418 452 459 482 490 512 521 526 535 553 595 617 735 747 871 924 998 999 1007 1008 1055 1065 1070 1076 1081 1087 1088 1096 1115 1138 1174 1189 1281 1300 1341 1351 1359 1381 1389 1391 1392 1419 1419 1421 1425 1429 1438 1440 1442 1449 1457 1471 1546 1885 2626 2914 2921 2926 2927 2941 2945 2975 2981 2993 3017 3037 3040 3052 3069 3070 3085 3094", "to_the_nearest_spectators_Å": ["H5–H(l) 1.79", "H15–H(l) 1.94", "H20–H(l) 2.00"], "structure_Å": "Ru1 0.00 0.00 1.19; C2 -0.61 2.63 2.70; H3 -0.68 2.05 3.63; H4 -1.61 2.65 2.25; H5 -0.29 3.65 2.96; N6 0.32 1.98 1.78; C7 1.68 1.81 2.11; C8 2.26 2.53 3.30; H9 2.11 3.61 3.24; H10 3.33 2.34 3.40; H11 1.77 2.18 4.23; N12 1.97 0.39 1.97; C13 2.45 -0.27 3.20; H14 2.64 -1.33 3.00; H15 3.38 0.18 3.56; H16 1.70 -0.20 4.00; C17 1.11 -2.78 1.51; H18 1.16 -3.86 1.16; H19 1.28 -2.81 2.60; H20 1.92 -2.22 1.03; N21 -0.16 -2.15 1.17; C22 -1.24 -2.92 1.75; C23 -0.97 -3.68 3.03; H24 -1.83 -4.31 3.29; H25 -0.79 -2.99 3.87; H26 -0.11 -4.35 2.95; N27 -2.53 -2.47 1.55; C28 -3.50 -2.60 2.64; H29 -4.41 -2.07 2.35; H30 -3.77 -3.65 2.86; H31 -3.10 -2.13 3.55; C32 -2.94 0.35 0.92; O33 -3.05 0.66 2.09; C34 -0.76 -0.27 2.86; O35 -1.10 -0.52 3.95; Ru(s) 0.70 0.65 -1.62; Ru(s) -0.56 -1.73 -0.86; Ru(s) -1.90 0.76 -0.80; Ru(s) 2.62 0.13 0.00; Ru(s) 1.36 2.55 0.09; Ru(s) -1.91 -3.87 -0.12; Ru(s) -3.14 -1.49 -0.12; Ru(s) -4.62 0.94 -0.15; H(l) 0.88 4.96 2.59; H(l) 4.51 -0.29 2.05; H(l) 3.69 -2.62 1.86"}}, "notes": ["In RPBE the reactant lies above the free molecule at this structure, so barriers and rates from that state mean little there."], "doubts": ["Some of these results are doubtful; see the notes after them."], "notes_on_the_results": {"doubts": ["In rev-vdW-DF2 1 of 4 starts of Ru(Me-amd)2(CO)2* on the clean face didn't stay as they were. The lowest of those became Ru(Me-amd)(CO)2* + Me-amd*, 0.19 eV below the given state, which may be short-lived.", "On a rigid slab the saddle has no imaginary mode, so its lowest one is left out of the rates."]}, "run_times": ["a search for a fragment's layers with the learned potential PET-MAD (200 atoms): 6,377 s on 16 vCPUs (Intel Xeon).", "anneals by molecular dynamics, and relaxations with a learned potential, and not DFT (140 atoms): 106 s on one shared H100.", "relaxations with a learned potential, and not DFT (140 atoms): 3 s on one shared H100.", "rev-vdW-DF2 relaxation of a slab in our DFT code, 5 runs (140 atoms): 451 to 869 s each on 16 vCPUs (AMD EPYC, Intel Xeon).", "rev-vdW-DF2 single point on a slab in our DFT code, with a search for lower electronic states, 4 runs (140 to 175 atoms): 63 to 2,259 s each on 16 vCPUs (AMD EPYC, Intel Xeon).", "a search for a fragment's poses with the learned potential PET-MAD (135 atoms): 2,408 s on 16 vCPUs (AMD EPYC).", "a search for a step's saddles with the learned potential PET-MAD, 2 runs (135 to 175 atoms): 3,659 to 3,976 s each on 16 vCPUs (Intel Xeon).", "a search for a fragment's poses among spectators with the learned potential PET-MAD (175 atoms): 2,669 s on 16 vCPUs (AMD EPYC).", "rev-vdW-DF2 search for a saddle and its ends in our DFT code, with the learned potential PET-MAD choosing the steps (175 atoms): 3,018 s on 16 vCPUs (AMD EPYC).", "r²SCAN+rVV10 single point on a slab in our DFT code, with a search for lower electronic states, 2 runs (140 to 175 atoms): 306 to 446 s each on 16 vCPUs (AMD EPYC, Intel Xeon).", "optB88-vdW single point on a slab in our DFT code, with a search for lower electronic states, 2 runs (140 to 175 atoms): 101 to 193 s each on 16 vCPUs (AMD EPYC, Intel Xeon).", "RPBE single point on a slab in our DFT code, with a search for lower electronic states, 2 runs (140 to 175 atoms): 59 to 101 s each on 16 vCPUs (AMD EPYC).", "rev-vdW-DF2 force constants of an adsorbate by finite differences in our DFT code, 6 runs (175 atoms): 1,196 to 3,755 s each on 16 vCPUs (AMD EPYC, Intel Xeon)."]}